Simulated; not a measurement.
{"formula": "SrAl2Ge2", "space_group": "P-3m1", "property": "core-level binding energy in X-ray photoemission", "of": {"line": "Al 2p3/2"}, "method": {"name": "HSE06 without the valence electrons' spin–orbit coupling, with a core electron lifted to the Fermi level on one atom in a supercell of 45 atoms, and the valence electrons relaxed (ΔSCF)", "program": "dft", "known_error": "In our tests without moments, this calculation in HSE06 missed 25 measured lines of B to Ti by 0.45 eV on average, mostly on the low side."}, "notes": ["The energies are the calculation's own, with no measured line to set their scale. In the supercell, the DFT code's search for a lower state of the electrons was off. Satellites, vibrations and surfaces are left out."], "caution": "Some of these results are doubtful; see the notes after them.", "values": {"binding_energy_from_the_fermi_level_eV": 73.46, "counted_from": "the Fermi level"}, "structure": {"cell": {"a": 4.226, "c": 7.472}, "sites": [["Sr", "1a", 0, 0, 0], ["Al", "2d", "1/3", "2/3", 0.3762], ["Ge", "2d", "1/3", "2/3", 0.7265]], "relaxed_in": "r²SCAN", "starting_structure": "a calculated one from the Materials Project"}, "ground_state": {"method": "r²SCAN", "program": "dft", "energy_above_hull_meV_per_atom": 0, "magnetic_order": "none"}, "notes_on_the_results": {"notes": ["The crystal has few states at the Fermi level, so the lifted electron may raise that level in the supercell, and the energy with it. In r²SCAN such crystals' lines lay up to 0.8 eV above those with the electron taken out.", "The same calculation in plain r²SCAN gives 74.95 eV. Part of that difference is the core's own, and alike in all of the element's crystals.", "The remaining notes are on the crystal's structure and ground state.", "Learned potentials relaxed some other structures of this formula and put them higher, and DFT didn't calculate them, so one may still be lower.", "The ground state's bands, in r²SCAN, touch or overlap only slightly, and that functional can close a real gap."]}, "run_times": {"this_property": ["HSE06 single point (5 atoms, 243 k-points): 41 s on 16 vCPUs (AMD EPYC).", "HSE06 ΔSCF core-level binding energy from a ground state and a spin-polarised core-hole run (45 atoms, 3×3×3 k-mesh): 22 min on 32 vCPUs (AMD EPYC).", "r²SCAN single point (5 atoms, 243 k-points): 5 s on 4 vCPUs (AMD EPYC).", "r²SCAN ΔSCF core-level binding energy from a ground state and a spin-polarised core-hole run (45 atoms, 3×3×3 k-mesh): 79 s on 16 vCPUs (AMD EPYC).", "Together these used 12 vCPU-hours."]}}